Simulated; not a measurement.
{"formula": "KMgF3", "space_group": "Pm-3m", "property": "the phonon spectrum, its stability, and the vibrational entropy and zero-point energy", "method": {"name": "harmonic phonons, starting from the crystal as relaxed in r²SCAN", "program": "dft", "settings": {"functional": "r2SCAN"}, "run_in": "r²SCAN", "as_run": ["Harmonic phonons with r²SCAN, by frozen waves at 14 distinct wavevectors, interpolated by phonopy from a superlattice that is at least 22 Å across. The LO–TO splitting is from Born charges and ε∞ found by perturbation theory with r²SCAN."], "by_quantity": ["standard entropy: r²SCAN, harmonic, at 298 K", "heat capacity: r²SCAN, harmonic, at constant volume, at 298 K", "highest phonon at Γ without LO–TO splitting: r²SCAN, harmonic"], "in_general": "Force constants come from frozen waves, after relaxing the crystal again if the functional is another, and the LO–TO splitting from Born charges. Anharmonicity is left out, so a structure that heat keeps stable can have imaginary modes. Soft modes depend strongly on the cell, and therefore on the functional. Nine in ten simple crystals' entropies lie within 6% of measured ones (76 tests; CRC Handbook; Robie and Hemingway, 1995). The DFT code gives the forces and Born charges. Our own scripts find the force constants and frequencies at the calculated wavevectors. phonopy interpolates between them, and the scripts sum over its modes."}, "notes": ["Harmonic phonons with r²SCAN, by frozen waves at 14 distinct wavevectors, interpolated by phonopy from a superlattice that is at least 22 Å across. The LO–TO splitting is from Born charges and ε∞ found by perturbation theory with r²SCAN.", "Dispersion: every mode's frequency in cm⁻¹ along three lines from Γ, in the reciprocal axes of the conventional cell, up to the wave that doubles the primitive cell. A point with * is interpolated. At ζ = 0 the modes have the field of a long wave along that line."], "values": {"has_no_imaginary_phonon_by_r²SCAN": true, "lowest_optical_phonon_at_Γ_(negative_if_imaginary)_by_r²SCAN_in_cm⁻¹": 159, "highest_phonon_at_Γ_without_the_LO_shift_by_r²SCAN_in_cm⁻¹": 474, "lowest_phonon_among_the_waves_that_double_the_cell_(negative_if_imaginary)_by_r²SCAN_in_cm⁻¹": 99, "most_imaginary_phonon_(negative_or_0_if_there_is_none)_by_r²SCAN_in_cm⁻¹": 0, "top_of_the_phonon_spectrum_by_r²SCAN_in_cm⁻¹": 567, "mean_phonon_frequency_by_r²SCAN_in_cm⁻¹": 265, "ratio_of_the_lowest_phonon_gap's_upper_edge_to_its_lower_(1_if_there_is_no_gap)_by_r²SCAN": 1, "zero-point_energy_by_r²SCAN_in_meV_per_atom": 49.4, "vibrational_entropy_at_298_K_by_r²SCAN_in_J/(K·mol_of_atoms)": 23.8, "harmonic_heat_capacity_at_298_K_by_r²SCAN_in_J/(K·mol_of_atoms)": 21.4}, "structure": {"cell": {"a": 3.981}, "sites": [["K", "1a", 0, 0, 0], ["Mg", "1b", 0.5, 0.5, 0.5], ["F", "3c", 0, 0.5, 0.5]], "relaxed_in": "r²SCAN", "starting_structure": "a measured one from the Crystallography Open Database"}, "notes_on_the_results": {"notes": ["Stability: no mode is imaginary at the wavevectors that were calculated, and the interpolation finds none between them, though it can miss a weak instability to a uniform strain.", "At Γ the optical modes are at 159 (×3), 195 (×3), 294 (×3) and 474 (×3) cm⁻¹. That is without the field of a longitudinal wave, with which the highest is 567 cm⁻¹. No mode elsewhere is higher.", "On the zone's boundary, where a wave doubles the cell, the lowest mode at each point is 99 cm⁻¹ at R, 102 cm⁻¹ at M and 128 cm⁻¹ at X. The softest has 100% of its kinetic energy on F. F moves furthest.", "The spectrum has no gap wider than 6 cm⁻¹.", "The mean frequency is 265 cm⁻¹. By element it is 144 for K, 356 for Mg and 276 for F. At 298 K the root-mean-square displacement along one axis is 0.104 Å for K, 0.073 Å for Mg and 0.102 Å for F.", "The zero-point energy is 49.4 meV per atom, and the vibrational free energy, with it, is 16 meV per atom at 298 K, −86 at 600 K and −279 at 1000 K. At 298 K the entropy is 23.8 and the heat capacity at constant volume 21.4 J/(K·mol of atoms), which is 86% of 3R. These leave out anharmonicity and thermal expansion.", "Along (ζ, 0, 0), ζ = 0: 0 (×3), 159 (×2), 192, 195 (×3), 294 (×2), 354, 474 (×2), 567; ζ = 1/8*: 41 (×2), 69, 158 (×2), 197, 197 (×2), 201, 292 (×2), 358, 474 (×2), 560; ζ = 1/4: 78 (×2), 125, 155 (×2), 200, 202 (×2), 220, 285 (×2), 374, 473 (×2), 538; ζ = 3/8*: 109 (×2), 147 (×2), 163, 203, 210 (×2), 231, 277 (×2), 410, 472 (×2), 503; ζ = 1/2: 128 (×2), 135 (×2), 177, 204, 214 (×2), 232, 272 (×2), 449, 466, 472 (×2).", "Along (ζ, ζ, 0), ζ = 0: as above; ζ = 1/8*: 58 (×2), 95, 157, 164, 191, 192, 198, 207, 289, 305, 358, 464, 474, 559; ζ = 1/4: 102, 107, 149, 159, 162, 187, 197, 205, 243, 275, 335, 372, 438, 472, 538; ζ = 3/8*: 117, 127, 140, 148, 182, 201, 208, 212, 251, 288, 357, 398, 418, 471, 506; ζ = 1/2: 102, 128, 141 (×2), 211 (×2), 215 (×2), 224, 306, 355, 420 (×2), 470, 482.", "Along (ζ, ζ, ζ), ζ = 0: as above; ζ = 1/8: 69 (×2), 114, 163 (×2), 185, 188, 207 (×2), 302 (×2), 358, 464 (×2), 560; ζ = 1/4: 116 (×2), 146, 156, 158 (×2), 234, 240 (×2), 323 (×2), 366, 437 (×2), 542; ζ = 3/8: 119, 121 (×2), 144, 146 (×2), 275 (×2), 280, 343 (×2), 382, 410 (×2), 521; ζ = 1/2: 99 (×3), 149 (×3), 287 (×3), 354 (×2), 399 (×3), 507."]}, "run_times": {"this_calculation": ["r²SCAN single point, 25 runs: from 1 s (5 atoms, 128 k-points) to 18 s (20 atoms, 32 k-points) on 4 vCPUs (AMD EPYC), summing to 5.2 min.", "r²SCAN single point, 14 runs (40 atoms, 16 k-points): 9 to 19 s each on 16 vCPUs, summing to 2.7 min.", "r²SCAN DFPT permittivity and Born charges with their ground state (5 atoms, 128 k-points): 5 s on 4 vCPUs (AMD EPYC).", "phonopy, phonon spectrum and thermal properties from given force constants (5 atoms): 2 s on 4 vCPUs (AMD EPYC).", "phonopy, phonon dispersion from given force constants (5 atoms): 2 s on 4 vCPUs (AMD EPYC).", "Together these used 65 vCPU-minutes."]}}